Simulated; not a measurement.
{"formula": "BiV0.25As0.75O4", "space_group": "I4_1/a", "property": "random alloy", "of": {"alloy": "BiV1-xAsxO4", "x": 0.75}, "method": {"name": "r²SCAN on a special quasirandom cell of 120 atoms, at 0 K and without the entropy of mixing; the gap is HSE06's without spin–orbit coupling, self-consistent on one k-point, plus what a dense mesh adds in the end members, and with degenerate band edges averaged", "program": "The DFT code, and icet 4.0 for the arrangement", "known_error": "In our tests on 25 oxides of early transition metals to which it gave 2 to 4 eV, HSE06 missed the measured gap, mostly an edge of absorption, by 0.4 eV on average, and was usually too wide."}, "notes": ["In our tests two codes' mixing energies differed by up to 1.3 meV per atom, which here would be 0.04 eV in the interaction parameter.", "The distances are means over each shared site's 4 nearest atoms.", "Coordinates of k are in the reciprocal axes of the conventional cell."], "caution": "Some of these results are doubtful; see the notes after them.", "structure": {"origin_choice": 2, "cell": {"a": 5.102, "c": 11.682}, "sites": [["Bi", "4a", 0, 0.25, 0.125], [{"V": 0.25, "As": 0.75}, "4b", 0, 0.25, 0.625], ["O", "16f", 0.1398, 0.0035, 0.7026]], "relaxed_in": "r²SCAN", "starting_structure": "one between the relaxed BiVO4 and BiAsO4, both begun in the structure of BiVO4, which is a calculated one from the Materials Project"}, "values": {"band_gap_eV": 3.8, "band_gap_with_spin_orbit_eV": 3.63, "gap_type": null, "bowing_at_this_x_eV": null, "end_members_gaps_in_this_structure_eV": {"BiVO4": 3.29, "BiAsO4": 4.38}, "mixing_energy_meV_per_atom": -1.0, "interaction_parameter_eV_per_shared_site": -0.031, "formation_energy_eV_per_atom": -1.603, "density_g_per_cm3": 7.47, "volume_Å3_per_atom": 12.67, "volume_above_vegards_law_percent": 0.0, "mean_nearest_neighbour_distances_Å": {"V–O": 1.72, "As–O": 1.7}}, "ground_state": {"method": "r²SCAN", "program": "dft", "energy_above_hull_meV_per_atom": 0}, "notes_on_the_results": {"notes": ["The conduction bottom has only 17% of its weight near k = (0.4, 0.02, 0), unlike an end member's, so the gap counts as neither direct nor indirect. It may be narrower in a larger cell.", "The gap with spin–orbit coupling is HSE06's, less the 0.17 eV that the coupling takes from r²SCAN's gap in this cell.", "The bowing has no value, since a band edge is unlike the end members'. Taken as they stand, the gaps would give 2.97 eV.", "That figure is of the gap from near k = (0.39, 0.02, 0) to near k = (0.4, 0.02, 0), which is 3.47 eV in BiVO4 and 4.65 in BiAsO4.", "The structure is the supercell's average, in BiVO4's symmetry, and the atoms lie up to 0.05 Å from its sites. A learned potential took the relaxation's first steps, and DFT finished it.", "The formation energy is relative to rhombohedral Bi, black As (not its usual form), bcc V and O₂ molecules."]}, "run_times": {"this_property": ["r²SCAN single point, 6 runs (12 atoms): from 8 s (36 k-points) to 16 s (75 k-points, spin-polarised) on 4 vCPUs (AMD EPYC), summing to 75 s.", "r²SCAN relaxation, 4 runs: from 6 s (12 atoms, 256 k-points, 2 steps) to 1.7 min (120 atoms, 2×2×2 k-mesh, 5 steps) on 16 vCPUs (AMD EPYC), summing to 2.1 min.", "r²SCAN relaxation, 3 runs (12 atoms): from 8 s (36 k-points, 2 steps) to 14 s (75 k-points, 6 steps) on 4 vCPUs (AMD EPYC), summing to 32 s.", "r²SCAN single point with band energies, 3 runs: from 7 s (12 atoms, 75 k-points, bands at 125 k-points) to 80 s (120 atoms, 1 k-point, bands at 11 k-points) on 16 vCPUs (AMD EPYC), summing to 95 s.", "r²SCAN single point with band energies, 6 runs (12 atoms): from 7 s (10 k-points, bands at 9 k-points) to 17 s (75 k-points, bands at 66 k-points) on 4 vCPUs (AMD EPYC), summing to 69 s.", "r²SCAN+SOC single point with band energies, 3 runs: from 9 s (12 atoms, 36 k-points, bands at 13 k-points) to 2.5 min (120 atoms, 1 k-point, bands at 2 k-points) on 16 vCPUs (AMD EPYC), summing to 2.8 min.", "r²SCAN+SOC single point with band energies, 2 runs (12 atoms, 10 k-points, bands at 9 k-points): 16 to 17 s each on 4 vCPUs (AMD EPYC).", "The learned potential PET-MAD, first guess at the structure, which DFT may not use (12 atoms): 11 s on 4 vCPUs (Intel Xeon).", "The learned potential PET-MAD, relaxations of the shaken end members, with the choice of their supercell (120 atoms): 36 s on 4 vCPUs (Intel Xeon).", "HSE06 single point with band energies, 4 runs (12 atoms, bands at 9 k-points): from 22 s (32 k-points) to 31 s (10 k-points) on 16 vCPUs (AMD EPYC), summing to 1.8 min.", "icet and the learned potential PET-MAD, search for a special quasirandom structure, and its relaxation to start DFT from (120 atoms): 38 s on 4 vCPUs (Intel Xeon).", "HSE06 single point with unfolded bands (120 atoms, 1 k-point, bands at 6 k-points): 78 min on 16 vCPUs (AMD EPYC).", "Together these used 23 vCPU-hours.", "Of these, the runs added for a random alloy's supercell (methods run: r²SCAN, a learned potential, HSE06, r²SCAN+SOC) used 23 vCPU-hours.", "A calculation may also rest on runs that weren't added for it.", "Its runs, timed or not, include those on its pure end members."]}}